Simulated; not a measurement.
{"formula": "LiCo(SeO4)2", "space_group": "C2/m", "property": "refractive index and optical absorption", "method": {"name": "r²SCAN+U by independent particles, moved to HSE06's gap, without excitons, local fields, phonons or spin–orbit coupling", "program": "dft", "known_error": "We have no test on magnets, and in our tests on 54 other crystals with direct gaps over 1.2 eV, it missed the refractive index measured below the gap by 3% on average."}, "notes": ["The onsets share the error of HSE06's gap. In our tests on 44 magnetic insulators of 3d metals, HSE06 missed the measured gap, mostly an edge of absorption, by 0.7 eV on average, and was usually too wide.", "The remaining notes are on the crystal's structure and ground state.", "In our tests on oxides, the gap in r²SCAN with a U missed measured ones by 0.5 eV on average, and was about as often too wide as too narrow.", "r²SCAN+U can choose the wrong magnetic order, or give one to a crystal that really has none."], "caution": "Some of these results are doubtful; see the notes after them.", "structure": {"cell": {"a": 8.104, "b": 5.437, "c": 6.488, "beta": 91.59}, "sites": [["Li", "2a", 0, 0, 0], ["Co", "2c", 0, 0, 0.5], ["Se", "4i", 0.3486, 0, 0.2614], ["O", "4i", 0.2379, 0, 0.4731], ["O", "4i", 0.2424, 0, 0.0496], ["O", "8j", 0.0284, 0.2536, 0.7269]], "relaxed_in": "r²SCAN+U (U = 2.3 eV on Co)", "starting_structure": "a calculated one, made by putting other elements into a structure from the Materials Project or the Crystallography Open Database and relaxing it with the learned potential PET-OMat"}, "values": {"refractive_index_at_long_wavelengths": 1.95, "electronic_permittivity": 3.81, "refractive_index_at_589_nm": 2.07, "refractive_index_at_589_nm_by_polarisation": {"at 13° from c": 2.02, "at 7° from b": 2.07, "at 13° from a": 2.11}, "birefringence_at_long_wavelengths": 0.042, "birefringence_at_589_nm": 0.087, "abbe_number": null, "onset_of_direct_absorption_at_1_per_μm_eV": 2.66, "onset_above_band_gap_eV": 0.12, "onset_of_direct_absorption_at_10_per_μm_eV": 2.98, "direct_absorption_at_589_nm_per_μm": 0, "efficiency_of_an_ideal_solar_cell_0.5_μm_thick_by_direct_absorption_percent": 9.0}, "ground_state": {"method": "r²SCAN+U", "program": "dft", "energy_above_hull_meV_per_atom": 31, "magnetic_order": "antiferromagnetic", "kind_of_order_is_decided_in_this_method": false}, "notes_on_the_results": {"notes": ["Every transition is moved up by 1.36 eV, which makes the least direct gap 2.54 eV, as in HSE06. That is also its band gap, to within 0.02 eV.", "The transition across r²SCAN+U's least direct gap is forbidden or nearly so: its Kane energy 2|p|²/m is under 0.01 eV. No transition at that point up to 3.0 eV higher has a mean Kane energy of 1 eV.", "Some polarisation reaches 1 per μm at 2.59 eV, and at 2.93 eV all of them do, a spread of 0.35 eV. The first polarisation lies at 21° from c and the last at 29° from c, 50° apart.", "Up to 10 eV, the mean ε₂, smoothed by 0.1 eV, has peaks of 2.6 at 3.1 eV, 1.7 at 5.1 eV and 2.5 at 7.9 eV.", "The mean index rises by 0.1642 from 656 to 486 nm, for an Abbe number of 6.5, which doesn't count, since the crystal absorbs at or near those wavelengths.", "Sunlight (AM1.5G) offers 5.8 mA/cm² above the band gap of 2.53 eV, of which a film 500 nm thick on a mirror, with no reflection at its front, absorbs 4.4. With only the radiative loss of a perfect absorber with that gap, a film's efficiency would be 9.0%. That is as uncertain as the absorption near the edge.", "The shift exceeds the gap that it corrects, so the strength of the absorption near the edge is uncertain. Where that absorption is strong, the index is uncertain too, even at long wavelengths. In a magnet one shift for all transitions is crude, and those within an ion's own shell, which colour many such crystals, are missing."]}, "run_times": {"this_property": ["HSE06 single point with band energies (24 atoms, 30 k-points, bands at 7 k-points, spin-polarised): 34 s on 16 vCPUs (AMD EPYC).", "r²SCAN+U single point with independent-particle optics (24 atoms, 140 k-points, 70-point k-mesh for the optics, 175 bands, k·p interpolation between the k-points, spin-polarised): 2.1 min on 16 vCPUs (Intel Xeon).", "r²SCAN+U single point with independent-particle optics (24 atoms, 140 k-points, 1 k-point for the optics, 41 empty bands, spin-polarised): 75 s on 16 vCPUs (Intel Xeon).", "Together these used 62 vCPU-minutes."]}}